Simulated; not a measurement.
{"formula": "Ca2SiSe4", "space_group": "Pnma", "property": "point defect", "of": {"defect": "Se vacancy", "site": ["Se", "8d", 0.1702, 0.5399, 0.2606]}, "method": {"name": "HSE06 supercell at one k-point, with the atoms held where r²SCAN+rVV10 left them after a search in PBEsol, and corrected for its size", "program": "VASP 6.6.1, with our DFT code for the band gap and the permittivities, and pydefect 0.10.1 for the correction", "known_error": "Seven anion vacancies' levels were 0.5 eV from measured ones on average."}, "notes": ["The remaining notes are on the crystal's structure and ground state.", "The gap in r²SCAN+rVV10 is typically 20 to 30% too narrow, by our tests."], "caution": "Some of these results are doubtful; see the notes after them.", "values": {"host_band_gap_eV": 3.46, "stable_charges": [2, 1, 0], "further_charges_may_be_stable": true, "transition_levels": [{"charges": "+2/+1", "above_valence_band_eV": 1.17, "below_conduction_band_eV": 2.28}, {"charges": "+1/0", "above_valence_band_eV": 1.36, "below_conduction_band_eV": 2.1}]}, "structure": {"cell": {"a": 14.038, "b": 8.527, "c": 6.521}, "sites": [["Ca", "4a", 0, 0, 0], ["Ca", "4c", 0.2275, 0.25, 0.4767], ["Si", "4c", 0.4074, 0.25, 0.9005], ["Se", "4c", 0.0586, 0.25, 0.7297], ["Se", "4c", 0.4085, 0.25, 0.2464], ["Se", "8d", 0.1702, 0.5399, 0.2606]], "relaxed_in": "r²SCAN+rVV10", "starting_structure": "a calculated one from the Materials Project"}, "ground_state": {"method": "r²SCAN+rVV10", "program": "our DFT code", "energy_above_hull_meV_per_atom": 8, "magnetic_order": "none"}, "notes_on_the_results": {"notes": ["Charges from +2 to 0 were calculated, in a supercell of 56 atoms whose images lie 10.7 Å apart. There, at one mean-value k-point, away from Γ, VASP relaxed seven defect structures with PBEsol, and then, with r²SCAN+rVV10, the best at each charge that the defect held. A relaxation stops, often at its first step in the second functional, once it is predicted to gain under 4 meV more in the first or 8 meV in the second, and that gain is counted. One that runs out of steps may have up to 50 meV left. The size correction (after Kumagai and Oba) uses a static permittivity of 7.8 to 8.6 by axis. Of three sites it is on the one that is lowest at a charge of +2, by 0.11 and 0.22 eV in PBEsol. Its other charges were started only there, and on another site its levels may differ.", "VASP then ran HSE06 on three of the defect's structures and on the perfect cell, with the atoms held. Those are the states that were stable in r²SCAN or might become so, and the hybrid hasn't tested any other charge. The valence-band top is the perfect cell's highest level, moved by r²SCAN's step from its k-point to the true top, and the gap of 3.5 eV is HSE06's by our DFT code.", "As the Fermi level rises through the gap, the defect's charge goes from +2 to +1, then 0. (+2/+1) lies 1.17 eV above the valence-band top and 2.28 eV below the conduction-band bottom. (+1/0) lies 1.36 eV above the valence-band top and 2.10 eV below the conduction-band bottom. No negative state was found to be stable in the gap.", "Counting from the valence-band top, the study from r²SCAN+rVV10's energies, in the same gap, has (+2/+1) at 1.02 eV; (+1/0) at 1.30 eV.", "At a charge of +2, its nearest Si (at first 2.29 Å away) moves about 0.65 Å outwards. At a charge of +1, with one unpaired electron and 62% of the atoms' spin on one Si and one Se, its nearest Si (at first 2.29 Å away) moves about 0.05 Å outwards. At a charge of 0, its nearest Si (at first 2.29 Å away) moves about 0.35 Å inwards.", "No run was made at a negative charge, since the search stops where PBEsol shows no level of the defect's own for more electrons, so such a state isn't ruled out.", "The study in r²SCAN has these doubts, which the hybrid hasn't tested. With the Fermi level at the conduction-band bottom, Si on Se's site and a distant vacancy of Si together cost 0.5 eV less, so there this vacancy may turn into such a pair.", "The charge +1 is stable by only 0.10 eV, which is within this method's error, so it may not be stable at all. HSE06 often makes so wide a gap too narrow, by a few tenths of an eV or, in the widest, by over 2 eV, so levels may lie further from one edge or both than is given, and one just inside the true gap may be missed.", "The remaining notes are on the crystal's structure and ground state.", "Learned potentials relaxed some other structures of this formula and put them higher, and DFT didn't calculate them, so one may still be lower."]}, "run_times": {"this_property": ["Our DFT code, r²SCAN single point (28 atoms, 12 k-points): 21 s on 4 vCPUs (AMD EPYC).", "Our DFT code, r²SCAN single point (28 atoms, 48 k-points): 18 s on 16 vCPUs (AMD EPYC).", "Our DFT code, r²SCAN single point with band energies, 3 runs (28 atoms, 12 k-points): from 12 s (bands at 12 k-points) to 42 s (bands at 80 k-points) on 16 vCPUs (AMD EPYC), summing to 78 s.", "Our DFT code, HSE06 single point with band energies (28 atoms, 18 k-points, bands at 3 k-points): 4.7 min on 32 vCPUs (AMD EPYC).", "Our DFT code, r²SCAN single point with band energies (28 atoms, 30 k-points, bands at 4 k-points): 15 s on 16 vCPUs (AMD EPYC).", "Our DFT code, r²SCAN DFPT Γ-point phonons, permittivity and Born charges with their ground state (28 atoms, 24 k-points, further k-points of its own for the field's response): 3.1 min on 16 vCPUs (AMD EPYC).", "pydefect, finite-size charge corrections, 10 runs: 2 to 3 s each on 4 vCPUs (AMD EPYC), summing to 29 s.", "Its runs, timed or not, include those on the perfect crystal, and the semilocal search for the defect's structures."]}}